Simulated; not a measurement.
{"formula": "SnC2O4", "space_group": "C2/c", "property": "surface energy and band edges", "of": {"face": "(1 1 -1)", "termination": "SnO, with O at 0.77 Å beneath it as cut"}, "method": {"name": "r²SCAN+rVV10 on a slab, with HSE06 for the band edges that are marked so", "program": "dft", "known_error": "In our tests on ten faces, ionisation energies were on average 0.4 eV off in HSE06 and 0.8 in r²SCAN, and up to 1.1 and 1.7 too low (MgO), and seven faces' affinities 0.3 and 0.4 eV off on average, and up to 0.9 and 1.2; the surface energy is untested."}, "notes": ["Layers, chains or molecules can stay where the learned potential left them, with forces under the limit, so the outer atoms' moves are unsure.", "The cut breaks only long contacts, 4.8 Sn–O (2.84 Å) per nm², for the two new faces together.", "The slab is bare and stoichiometric. A learned potential (PET-OMat) chose its cut and starting positions, from which r²SCAN+rVV10 relaxed it, with its middle held. A reconstruction may have been missed.", "The values leave out spin–orbit coupling.", "The remaining notes are on the crystal's structure and ground state.", "The gap in r²SCAN+rVV10 is typically 20 to 30% too narrow, by our tests."], "values": {"surface_energy_J_per_m2": 0.19, "ionisation_energy_eV": 6.13, "electron_affinity_eV": 3.31, "ionisation_energy_hse06_eV": 6.6, "electron_affinity_hse06_eV": 2.78, "gap_at_face_eV": 2.83, "tensile_surface_stress_averaged_over_directions_N_per_m": 0.1, "outer_atoms_move_out_from_slab_middle_A": {"Sn": -0.03, "O": 0.03}}, "structure": {"cell": {"a": 10.261, "b": 5.421, "c": 8.166, "beta": 124.76}, "sites": [["Sn", "4e", 0, 0.1245, 0.25], ["C", "8f", 0.1975, 0.2979, 0.0327], ["O", "8f", 0.066, 0.1904, 0.9596], ["O", "8f", 0.2482, 0.4735, 0.152]], "relaxed_in": "r²SCAN+rVV10", "starting_structure": "a calculated one from the Materials Project", "slab": {"atoms": 70, "thickness_A": 22.3, "surface_cell": {"a": 5.8, "b": 7.25, "gamma": 83.3}}}, "ground_state": {"method": "r²SCAN+rVV10", "program": "dft", "energy_above_hull_meV_per_atom": 170, "magnetic_order": "none"}, "run_times": {"this_property": ["The learned potential PET-OMat, first guess at the structure, which DFT may not use (14 atoms): 13 s on 4 vCPUs (AMD EPYC).", "The learned potential PET-OMat, screening and relaxations of candidate slabs, 3 runs (at most 128 atoms): from 2.3 min (1 face) to 12 min (14 faces) on 16 vCPUs (AMD EPYC), summing to 17 min.", "r²SCAN+rVV10 relaxation in a fixed cell, 7 runs (cell with vacuum): from 21 s (42 atoms, 9 k-points, 6 steps) to 2.5 min (98 atoms, 21 k-points, 9 steps) on 16 vCPUs, summing to 8.2 min.", "r²SCAN+rVV10 single point, 10 runs: from 9 s (42 atoms, 6 k-points, cell with vacuum) to 2.6 min (98 atoms, 50 k-points, cell with vacuum) on 16 vCPUs (AMD EPYC), summing to 6.8 min.", "r²SCAN+rVV10 single point, 2 runs (14 atoms): 13 s (72 k-points) and 14 s (84 k-points) on 4 vCPUs (AMD EPYC).", "r²SCAN+rVV10 single point with band energies, 2 runs (70 atoms, 12 k-points, cell with vacuum): 48 s (bands at 22 k-points) and 59 s (bands at 29 k-points) on 16 vCPUs (AMD EPYC).", "r²SCAN+rVV10 single point with band energies, 2 runs (14 atoms, bands at 1 k-point): 9 s (60 k-points) and 9 s (45 k-points) on 4 vCPUs (AMD EPYC).", "HSE06 single point with band energies (14 atoms, 60 k-points, bands at 3 k-points): 22 s on 16 vCPUs (AMD EPYC).", "HSE06 single point, 2 runs (42 atoms, 6 k-points, cell with vacuum): 4.7 to 5.6 min each on 16 vCPUs (AMD EPYC).", "HSE06 single point (70 atoms, 8 k-points, cell with vacuum): 3.0 min on 16 vCPUs (AMD EPYC).", "Together these used 13 vCPU-hours.", "These runs were for 3 cuts of its faces together."]}}